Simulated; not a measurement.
{"formula": "HfTiP2", "space_group": "P6_3mc", "property": "orbital make-up of the electronic states", "method": {"name": "r²SCAN, with Löwdin's projections of the states", "program": "our DFT code", "known_error": "In our tests on 61 crystals, our DFT code and VASP agreed within 0.05 eV on a centre and 1 point on a share nine times in ten, but another choice of orbitals often changes a share by 10 to 60% of itself, and typically moves a centre by 0.1 eV, or by 0.3 for an early metal's d and 0.7 for a metal's p."}, "notes": ["Our DFT code projects the states on free atoms' orbitals, made orthogonal by Löwdin's method, and our own script averages over energy, so counts and shares are approximate.", "A shell's centre is the mean energy of the middle 80% of its filled states, over all its element's atoms, and its marks are the means around their 10% and 90% points. Its count includes its share of the bonds, so a formally empty shell has one too.", "Energies are from the Fermi level, and states are counted down to −17 eV. A shell may have gaps between its marks, so its centre is a mean and needn't be a level. Weight in a distant band can pull a mark far out, and the centre too.", "Densities of states are of both spins, and are converged to about 5%, except beside narrow peaks and in dips. Those at the Fermi level are averaged over about 0.1 eV, so beside a steep edge they take in its tail.", "The rest of the states lies in shells that aren't named, such as most elements' outer s, or in no orbital, as between the atoms. Most metals' empty p shells aren't projected on, so their neighbours' counts and shares take in part of that weight.", "These states are calculated without spin–orbit coupling, which would split Hf 5d."], "values": {"filled_shells": {"Hf 5d": {"electrons_per_atom": 3.2, "centre_eV": null, "lower_mark_eV": null, "upper_mark_eV": -0.7}, "Ti 3d": {"electrons_per_atom": 2.9, "centre_eV": -2.72, "lower_mark_eV": -6.8, "upper_mark_eV": -0.4}, "P 3p": {"electrons_per_atom": 3.8, "centre_eV": -4.0, "lower_mark_eV": -5.9, "upper_mark_eV": -2.3}}, "states_at_the_fermi_level_per_eV_per_atom": 0.34, "mean_states_per_eV_per_atom_in_ranges_from_the_fermi_level": {"−1.5 to 0 eV": 0.33, "−0.3 to 0 eV": 0.32, "0 to 0.3 eV": 0.33, "0 to 1.5 eV": 0.72}, "shares_at_the_fermi_level_percent": {"Ti 3d": 59, "Hf 5d": 29, "P 3p": 6, "the rest": 6}, "states_at_the_fermi_level_per_eV_per_atom_of_its_element": {"Hf 5d": 0.39, "Ti 3d": 0.8, "P 3p": 0.041}}, "structure": {"cell": {"a": 3.591, "c": 12.001}, "sites": [["Hf", "2b", "1/3", "2/3", 0], ["Ti", "2b", "1/3", "2/3", 0.2673], ["P", "2a", 0, 0, 0.3757], ["P", "2b", "1/3", "2/3", 0.6382]], "relaxed_in": "r²SCAN", "starting_structure": "a calculated one from the Open Quantum Materials Database"}, "ground_state": {"method": "r²SCAN", "program": "our DFT code", "energy_above_hull_meV_per_atom": 5, "magnetic_order": "none"}, "notes_on_the_results": {"notes": ["Part of Hf 5d lies far down, among the s bands, which pull its lower mark down to −9.6 eV, and can pull its centre too, which comes out at −3.73 eV, so neither is given as a value.", "Within 1.5 eV of the Fermi level the density of states, per eV and atom and averaged over about 0.1 eV, is highest (1.29) at +1.35 eV. Within 1.5 eV of the Fermi level it is lowest (0.19) at the lower end of that range."]}, "run_times": {"this_property": ["Our DFT code, r²SCAN single point with density of states (8 atoms, 363 k-points, 2,646-point k-mesh for the density of states): 59 s on 4 vCPUs (AMD EPYC)."]}}